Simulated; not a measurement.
{"formula": "ScIr3Si7", "space_group": "R-3c", "property": "plasma frequency and Fermi velocity", "method": {"name": "r²SCAN", "program": "The DFT code and BoltzTraP2 26.3.1", "known_error": "In our tests on 28 metals, its plasma frequencies missed the measured ones by 13% in the median and were mostly too high, most of all in the magnets Fe and FeSn, at 1.7 and 2.6 times the measured."}, "notes": ["BoltzTraP2 interpolated the bands from 189 irreducible k-points. The sums over the Fermi surface are at 300 K, without spin–orbit coupling. The plasma frequency is Drude's, unscreened. All electrons are taken to have one mean free path λ, which isn't calculated. Correlations that make electrons heavier are left out."], "caution": "Some of these results are doubtful; see the notes after them.", "structure": {"cell": {"a": 7.522, "c": 19.907}, "sites": [["Sc", "6b", 0, 0, 0], ["Ir", "18e", 0.3238, 0, 0.25], ["Si", "6a", 0, 0, 0.25], ["Si", "36f", 0.0119, 0.2011, 0.1376]], "relaxed_in": "r²SCAN", "starting_structure": "a measured one from the Crystallography Open Database"}, "values": {"plasma_frequency_eV": 0.72, "rms_fermi_velocity_1e5_m_per_s": 2.81, "resistivity_times_mean_free_path_1e-16_ohm_m2": 288, "lowest_plasma_frequency_eV": 0.66, "highest_plasma_frequency_eV": 0.75, "resistivity_times_mean_free_path_along_best_axis_1e-16_ohm_m2": 260, "resistivity_times_mean_free_path_along_worst_axis_1e-16_ohm_m2": 370}, "ground_state": {"method": "r²SCAN", "program": "dft", "energy_above_hull_meV_per_atom": 0, "magnetic_order": "none"}, "notes_on_the_results": {"notes": ["The plasma frequency is 0.75 eV in the ab plane and 0.66 along c, with a root mean square of 0.72.", "The resistivity times λ is 260 × 10⁻¹⁶ Ω m² in the ab plane and 370 along c, with a harmonic mean of 288.", "In this method it has few carriers, whose number rests on a slight overlap of the bands, so these figures are only rough."]}, "run_times": {"this_property": ["r²SCAN single point with band energies, 5 runs (22 atoms, 162 k-points): from 11 s (bands at 32 k-points) to 36 s (bands at 320 k-points) on 16 vCPUs (AMD EPYC), summing to 2.1 min.", "BoltzTraP2, band interpolation and Boltzmann transport, 3 runs (22 atoms, 4 bands): from 2 s (32 irreducible k-points) to 3 s (85 irreducible k-points) on 4 vCPUs (AMD EPYC), summing to 7 s.", "Together these used 34 vCPU-minutes."]}}